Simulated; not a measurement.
{"step": "COOH* → CO* + OH*", "face": "NiAl(110)", "about": "Part of a network of reactions for the thermal atomic layer deposition of NiAl on itself. The slab was cut from the crystal at rev-vdW-DF2's lattice (a = 2.881 Å), and is 6.2 Å thick, with its lowest 50% of atoms held and Al and Ni outermost. In rev-vdW-DF2 it had the lowest surface energy of 8 endings of 5 low-index faces that aren't polar, each in its smallest cell, at chemical potentials midway between those of the film's equilibria with its two neighbouring solids. In rev-vdW-DF2's tests of this slab with Cl, CO and an adatom, a finer k-mesh than the energies' moved an energy of adsorption by up to 0.02 eV (1.2%), a wider cell (where the site was the same) by 0.01 eV (1.1%), and more held layers by 0.04 eV (2.9%), where the percentages are of those energies' mean size.", "method": "Plane-wave PAW DFT in our DFT code. rev-vdW-DF2 made the structures and vibrations, from starts that learned potentials proposed, and r²SCAN+rVV10, optB88-vdW and RPBE are single points on those structures. optB88-vdW is close kin to rev-vdW-DF2, so their agreement shows little, and RPBE has no dispersion, so it binds large fragments too weakly. A star marks what is adsorbed. Each fragment is alone in its cell on a clean face, where a film that grows is crowded and rough. Energies are electronic, with no zero-point energy unless they say so. The slab is Al32Ni32, with its lowest 32 atoms held, in a cell of 0.94 nm² by 22.5 Å, with a dipole correction. Its k-mesh is 2×2 shifted for structures and 3×3 for energies, which are extrapolated from a Gaussian smearing of 0.2 eV. Each energy had a search for lower electronic states. rev-vdW-DF2's also tested for a magnet, and the other methods have spin only where it found one. Wavenumbers are with the slab held still, so by the reduced mass the stretch of a bond to one of its atoms is too low, by up to about half where that atom is much the lighter. Reactants and products are each at their lowest found, and apart, from runs that aren't among those timed here. Atoms count as bonded within 1.22 times the sum of their covalent radii plus 0.1 Å, and hollows of different stacking aren't told apart.", "search": "The learned potential PET-MAD began 18 scans and 40 guesses with the bonds half made, and refined the lowest, which it also tried at 24 other places. Another learned potential climbed from 32 copies of the lowest tops. DFT tried 3 of the lowest paths, and a lower one may exist. Moves between sites and conformers are taken to be faster than the step. One calculator jumped between all these structures, which is the likely cause of any warning on its trajectory's energy.", "known_errors": ["Against 15 barriers of small molecules on Ru, Rh, Ir and NiAl, derived from measurements (three are those of functionals that match molecular beams, one of them RPBE), the mean absolute error was 0.41 eV (46% of the mean size) in rev-vdW-DF2, 0.50 (55%) in r²SCAN+rVV10, 0.35 (39%) in optB88-vdW and 0.16 (18%) in RPBE. On average rev-vdW-DF2 put the 7 from the gas 0.56 eV (77%) too low, the 5 splittings on the surface 0.29 eV (31%) too low and the 3 recombinations 0.28 eV (22%) too high. In rev-vdW-DF2, 29 differences between them of over 0.2 eV (0.87 on average) were 58% off, and 86% had the right sign. So rev-vdW-DF2 missed our pass mark (0.2 eV and 25%, with differences under 50% off and 85% right in sign). RPBE met it. Trends between faces are barely tested. No measured case had a halogen, a precursor or a large ligand, or was on Mo or a silicide.", "A random 162 steps were searched again on PET-MAD alone, about three times as hard and from another seed. In rev-vdW-DF2 its top was over 0.1 eV lower (about 14% of a typical barrier) in 24, and that much higher in 11. Only 10 of the lower ones were converged saddles that lead to the products, and those were at most 0.5 eV lower.", "As a test of the program alone, VASP made r²SCAN+rVV10 single points on the same structures for 1099 steps of smaller fragments without spin. Its barriers differed from our DFT code's by a mean 0.004 eV (0.6% of their mean size), and by at most 0.03."], "outcome": "The top is a saddle that was converged on DFT's forces, with a negative curvature along its mode. DFT relaxations from its two sides gave the structures before and after it. Those could stop at 0.05 eV/Å, so either may be a shelf and no true minimum.", "top_above_the_reactants_eV": {"rev-vdW-DF2": 0.5, "r²SCAN+rVV10": 0.56, "optB88-vdW": 0.5, "RPBE": 0.55, "range": "0.06 eV, 11% of their mean size (0.06 eV without RPBE)"}, "reaction_energy_eV": {"rev-vdW-DF2": -0.62, "r²SCAN+rVV10": -0.65, "optB88-vdW": -0.68, "RPBE": -0.62, "range": "0.06 eV, 9% of their mean size (0.06 eV without RPBE)", "signs": "agree"}, "rates": {"about": "By transition-state theory, at kT/h over the highest in free energy of the top and the two sides, with no tunnelling, diffusion or count of equivalent paths. Where two fragments meet, a constant is per site, and is to be multiplied by both coverages. The adsorbate's atoms vibrate harmonically on a rigid slab, with imaginary modes and those under 50 cm⁻¹ raised to that, which understates the entropy of what is loosely bound.", "°C": [200, 300, 400], "forward": {"rev-vdW-DF2_zero_point_change_to_the_top_eV": -0.07, "rev-vdW-DF2_prefactor_over_the_top_at_300_°C_per_s": "5.2e+12", "log10_rate_constant_per_s": {"rev-vdW-DF2": [8.0, 8.9, 9.5], "r²SCAN+rVV10": [7.4, 8.4, 9.1], "optB88-vdW": [8.0, 8.9, 9.5], "RPBE": [7.6, 8.5, 9.2], "range": [0.6, 0.5, 0.4], "range_without_RPBE": [0.6, 0.5, 0.4]}}, "backward": {"rev-vdW-DF2_zero_point_change_to_the_top_eV": 0.02, "rev-vdW-DF2_prefactor_over_the_top_at_300_°C_per_s": "4.0e+11", "log10_rate_constant_per_s": {"rev-vdW-DF2": [-0.5, 1.6, 3.0], "r²SCAN+rVV10": [-1.6, 0.7, 2.3], "optB88-vdW": [-1.2, 1.0, 2.5], "RPBE": [-1.0, 1.1, 2.6], "range": [1.1, 0.9, 0.7], "range_without_RPBE": [1.1, 0.9, 0.7]}}}, "in_rev-vdW-DF2": {"apart": {"COOH*": "O to 1 Al; C to 1 Al and 1 Ni", "CO*": "C to 1 Ni", "OH*": "O to 2 Al"}, "along_the_path": {"before": {"eV_against_the_top_on_the_structures_mesh": -0.5, "parting_C2–O3_Å": 1.33, "bonded": "O to 1 Al; C to 1 Al and 1 Ni"}, "top": {"eV_against_the_top_on_the_structures_mesh": 0.0, "parting_C2–O3_Å": 1.51, "bonded": "C to 1 Ni; O to 1 Al"}, "after": {"eV_against_the_top_on_the_structures_mesh": -0.92, "parting_C2–O3_Å": 2.84, "bonded": "C to 1 Ni; O to 1 Al"}}, "at_the_top": {"bonds_to_the_slab_Å": {"C2–Ni(s)": [1.88], "O3–Al(s)": [2.03]}, "own_bonds_Å": {"O1–C2": 1.22, "C2–O3": 1.51, "O3–H4": 0.99}, "bader_charge_e": -0.79, "bader_charges_e": {"O1": -1.19, "C2": 0.98, "O3": -1.15, "H4": 0.57}, "work_function_eV": {"clean": 4.89, "with_it": 4.67}, "d_band_centre_of_the_bonded_atoms_when_clean_eV": -1.53, "largest_move_of_a_slab_atom_Å": 0.14, "wavenumbers_cm-1": "92i 100 130 246 285 394 442 559 715 1078 1582 3475", "structure_Å": "O1 0.00 0.00 2.28; C2 0.96 -0.18 1.54; O3 1.91 -1.26 1.99; H4 1.50 -1.80 2.70; Ni(s) 1.47 0.52 -0.12; Al(s) 2.39 -1.88 0.11"}}, "run_times": ["a search for a fragment's poses with the learned potential PET-MAD (68 atoms): 371 s on 16 vCPUs (AMD EPYC).", "a search for a step's saddles with the learned potential PET-MAD (68 atoms): 549 s on 16 vCPUs (AMD EPYC).", "rev-vdW-DF2 search for a saddle and its ends in our DFT code, with the learned potential PET-MAD choosing the steps, 2 runs (68 atoms): 381 to 674 s each on 16 vCPUs (AMD EPYC).", "rev-vdW-DF2 relaxation of a slab in our DFT code (64 atoms): 23 s on 16 vCPUs (AMD EPYC).", "rev-vdW-DF2 single point on a slab in our DFT code, with a search for lower electronic states, 3 runs (64 to 68 atoms): 11 to 202 s each on 16 vCPUs (AMD EPYC).", "r²SCAN+rVV10 single point on a slab in our DFT code, with a search for lower electronic states, 2 runs (64 to 68 atoms): 71 to 96 s each on 16 vCPUs (AMD EPYC).", "optB88-vdW single point on a slab in our DFT code, with a search for lower electronic states, 2 runs (64 to 68 atoms): 18 to 34 s each on 16 vCPUs (AMD EPYC).", "RPBE single point on a slab in our DFT code, with a search for lower electronic states, 2 runs (64 to 68 atoms): 17 to 27 s each on 16 vCPUs (AMD EPYC).", "searches for saddles and their ends with a learned potential, and not DFT (68 atoms): 11 s on one shared H100.", "rev-vdW-DF2 force constants of an adsorbate by finite differences in our DFT code (68 atoms): 309 s on 16 vCPUs (AMD EPYC)."]}